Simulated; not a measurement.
{"formula": "Co2Sn13", "space_group": "P-1", "property": "plasma frequency and Fermi velocity", "method": {"name": "r²SCAN", "program": "The DFT code and BoltzTraP2 26.3.1", "known_error": "In our tests on 28 metals, its plasma frequencies missed the measured ones by 13% in the median and were mostly too high, most of all in the magnets Fe and FeSn, at 1.7 and 2.6 times the measured."}, "notes": ["BoltzTraP2 interpolated the bands from 6272 irreducible k-points. The sums over the Fermi surface are at 300 K, without spin–orbit coupling. The plasma frequency is Drude's, unscreened. All electrons are taken to have one mean free path λ, which isn't calculated. Correlations that make electrons heavier are left out.", "The remaining notes are on the crystal's structure and ground state.", "r²SCAN puts the magnetic metals Cr, Fe and Co too low in energy beside many of their compounds, so one that has been made can seem unstable, most of all where that element is among its competing phases. r²SCAN puts grey tin, the reference for Sn, about 0.1 eV per atom too far below white tin, the metal (against the real difference in Mehl et al., arXiv:2010.07168). So a metal's formation energy can be about 0.1 eV too high for each Sn atom, as our fit to measured intermetallics also finds, with a wide scatter. That changes its energy above the hull only where elemental Sn is a competing phase."], "structure": {"cell": {"a": 6.883, "b": 6.913, "c": 8.971, "alpha": 65.85, "beta": 87.51, "gamma": 85}, "sites": [["Co", "2i", 0.1004, 0.9613, 0.2639], ["Sn", "1a", 0, 0, 0], ["Sn", "2i", 0.0368, 0.3585, 0.1706], ["Sn", "2i", 0.2279, 0.2417, 0.6628], ["Sn", "2i", 0.2247, 0.9144, 0.5419], ["Sn", "2i", 0.2295, 0.5802, 0.3318], ["Sn", "2i", 0.4051, 0.5125, 0.8179], ["Sn", "2i", 0.4365, 0.0729, 0.1366]], "relaxed_in": "r²SCAN", "starting_structure": "a calculated one from the Alexandria database"}, "values": {"plasma_frequency_eV": 3.14, "rms_fermi_velocity_1e5_m_per_s": 5.15, "resistivity_times_mean_free_path_1e-16_ohm_m2": 28.3, "lowest_plasma_frequency_eV": 2.03, "highest_plasma_frequency_eV": 4.01, "resistivity_times_mean_free_path_along_best_axis_1e-16_ohm_m2": 18.7, "resistivity_times_mean_free_path_along_worst_axis_1e-16_ohm_m2": 57.9}, "ground_state": {"method": "r²SCAN", "program": "dft", "energy_above_hull_meV_per_atom": 126, "magnetic_order": "none"}, "notes_on_the_results": {"notes": ["The plasma frequency is 4.01 eV at 15° from [101], 3.05 at 17° from the normal to the ac plane and 2.03 at 23° from [11−1], with a root mean square of 3.14. On their own k-mesh, these sums have 0.37 states per eV and atom at the Fermi level.", "The resistivity times λ is 18.7 × 10⁻¹⁶ Ω m² at 14° from [111], 28.2 at 18° from the normal to the ac plane and 57.9 at 22° from [11−1], with a harmonic mean of 28.3."]}, "run_times": {"this_property": ["r²SCAN single point with band energies, 14 runs (15 atoms, 120 k-points): from 31 s (bands at 123 k-points) to 2.5 min (bands at 1,254 k-points) on 16 vCPUs (AMD EPYC), summing to 19 min.", "BoltzTraP2, band interpolation and Boltzmann transport, 4 runs (15 atoms, 7 bands): from 2 s (123 irreducible k-points) to 20 s (2,102 irreducible k-points) on 4 vCPUs (AMD EPYC), summing to 30 s.", "BoltzTraP2, band interpolation and Boltzmann transport (15 atoms, 7 bands, 6,272 irreducible k-points): 2.1 min on 32 vCPUs (AMD EPYC).", "Together these used 6.2 vCPU-hours."]}}